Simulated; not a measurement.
{"formula": "Hf4PS5", "space_group": "C2/m", "property": "orbital make-up of the electronic states", "method": {"name": "r²SCAN, with Löwdin's projections of the states", "program": "our DFT code", "known_error": "In our tests on 61 crystals, our DFT code and VASP agreed within 0.05 eV on a centre and 1 point on a share nine times in ten, but another choice of orbitals often changes a share by 10 to 60% of itself, and typically moves a centre by 0.1 eV, or by 0.3 for an early metal's d and 0.7 for a metal's p."}, "notes": ["Our DFT code projects the states on free atoms' orbitals, made orthogonal by Löwdin's method, and our own script averages over energy, so counts and shares are approximate.", "A shell's centre is the mean energy of the middle 80% of its filled states, over all its element's atoms, and its marks are the means around their 10% and 90% points. Its count includes its share of the bonds, so a formally empty shell has one too.", "Energies are from the Fermi level, and states are counted down to −17 eV. A shell may have gaps between its marks, so its centre is a mean and needn't be a level. Weight in a distant band can pull a mark far out, and the centre too.", "Densities of states are of both spins, and are converged to about 5%, except beside narrow peaks and in dips. Those at the Fermi level are averaged over about 0.1 eV, so beside a steep edge they take in its tail.", "The rest of the states lies in shells that aren't named, such as most elements' outer s, or in no orbital, as between the atoms. Most metals' empty p shells aren't projected on, so their neighbours' counts and shares take in part of that weight.", "These states are calculated without spin–orbit coupling, which would split Hf 5d."], "structure": {"cell": {"a": 15.823, "b": 3.627, "c": 7.298, "beta": 102.59}, "sites": [["Hf", "4i", 0.1641, 0, 0.0882], ["Hf", "4i", 0.4988, 0, 0.757], ["P", "2a", 0, 0, 0], ["S", "2c", 0, 0, 0.5], ["S", "4i", 0.3308, 0, 0.167], ["S", "4i", 0.3346, 0, 0.671]], "relaxed_in": "r²SCAN", "starting_structure": "a calculated one from the Alexandria database"}, "values": {"filled_shells": {"Hf 5d": {"electrons_per_atom": 2.9, "centre_eV": null, "lower_mark_eV": null, "upper_mark_eV": -0.6}, "P 3p": {"electrons_per_atom": 3.8, "centre_eV": -4.91, "lower_mark_eV": -6.7, "upper_mark_eV": -3.1}, "S 3p": {"electrons_per_atom": 4.6, "centre_eV": -4.15, "lower_mark_eV": -6.0, "upper_mark_eV": -2.4}}, "states_at_the_fermi_level_per_eV_per_atom": 0.32, "mean_states_per_eV_per_atom_in_ranges_from_the_fermi_level": {"−1.5 to 0 eV": 0.19, "−0.3 to 0 eV": 0.3, "0 to 0.3 eV": 0.28, "0 to 1.5 eV": 0.38}, "shares_at_the_fermi_level_percent": {"Hf 5d": 74, "S 3p": 18, "P 3p": 1, "the rest": 7}, "states_at_the_fermi_level_per_eV_per_atom_of_its_element": {"Hf 5d": 0.59, "P 3p": 0.043, "S 3p": 0.12}}, "ground_state": {"method": "r²SCAN", "program": "our DFT code", "energy_above_hull_meV_per_atom": 32, "magnetic_order": "none"}, "notes_on_the_results": {"notes": ["Part of Hf 5d lies far down, among the s bands, which pull its lower mark down to −11.4 eV, and can pull its centre too, which comes out at −4.53 eV, so neither is given as a value.", "Within 1.5 eV of the Fermi level the density of states, per eV and atom and averaged over about 0.1 eV, is highest (0.64) at the upper end of that range. Within 1.5 eV of the Fermi level it is lowest (0.036) at the lower end of that range."]}, "run_times": {"this_property": ["Our DFT code, r²SCAN single point with density of states (10 atoms, 500 k-points, 3,249-point k-mesh for the density of states): 79 s on 16 vCPUs (AMD EPYC)."]}}